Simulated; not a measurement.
{"formula": "La3SnTe2", "space_group": "Immm", "property": "electric field gradients and quadrupole couplings", "method": {"name": "r²SCAN+rVV10", "program": "dft", "known_error": "In our tests on 74 crystals, 83 quadrupole couplings of various elements lay typically 10% from the measured ones, and within 25% four times in five, though small ones can be far off."}, "notes": ["The gradients are for atoms at rest. Vzz is the tensor's principal value of largest size. A coupling is the size of eQVzz/h, for the isotope's tabulated quadrupole moment Q (Stone, IAEA, INDC(NDS)-0833, 2021). A site's number counts its element's sites in the structure's order.", "Spin–orbit coupling is left out, which can move the gradients at and beside Sn and Te. In our tests it moved some heavy elements' by next to nothing, and Bi's in Bi₂Se₃ by over half."], "caution": "Some of these results are doubtful; see the notes after them.", "structure": {"cell": {"a": 4.619, "b": 6.492, "c": 13.804}, "sites": [["La", "2a", 0, 0, 0], ["La", "4i", 0, 0, 0.3389], ["Sn", "2d", 0.5, 0, 0.5], ["Te", "4j", 0.5, 0, 0.168]], "relaxed_in": "r²SCAN+rVV10", "starting_structure": "a calculated one from the Alexandria database"}, "values": {"sites": {"La1": {"Vzz_1e21_V_per_m2": -8.74, "asymmetry": 0.06, "Vzz_axis": "along b (towards a neighbouring Sn)", "isotope": "139La", "quadrupole_coupling_size_MHz": 43.5, "highest_NQR_line_MHz": 9.33}, "La2": {"Vzz_1e21_V_per_m2": 3.67, "asymmetry": 0.13, "Vzz_axis": "along b (towards a neighbouring Te)", "isotope": "139La", "quadrupole_coupling_size_MHz": 18.3, "highest_NQR_line_MHz": 3.91}, "Sn": {"Vzz_1e21_V_per_m2": 3.66, "asymmetry": 0.69}, "Te": {"Vzz_1e21_V_per_m2": -2.11, "asymmetry": 0.75}}}, "ground_state": {"method": "r²SCAN+rVV10", "program": "dft", "energy_above_hull_meV_per_atom": 0, "magnetic_order": "none"}, "notes_on_the_results": {"notes": ["At Sn and Te, a coarser mesh of k-points may change the gradient by up to a quarter, or by 0.04 × 10²¹ V/m² where it is small."]}, "run_times": {"this_property": ["r²SCAN+rVV10 single point with electric field gradients, 2 runs (6 atoms): 13 s (960 k-points) and 22 s (1,944 k-points) on 16 vCPUs (AMD EPYC)."]}}